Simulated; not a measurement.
{"formula": "Cu3RuF8", "space_group": "P2_1", "property": "Bader charges", "method": {"name": "r²SCAN+U (U = 3 eV on Cu), with Bader's analysis of the density", "program": "our DFT code", "known_error": "In our tests on over 100 crystals, our DFT code's and VASP's mean charges of an element differed by 0.01 e in the median, and by about 0.3 e at most, in perchlorates, where our DFT code's match a calculation with all the electrons."}, "notes": ["Sites are numbered by element in the order of the structure's list, and are given only where an element's atoms differ by 0.05 e or more.", "A Bader charge is not an oxidation state: in a salt it's usually smaller, and in an alloy it also counts how the atoms share the space.", "Our own script averages the atoms' charges, and gives any maximum of the density on a bond between two like atoms of a non-metal or metalloid to those atoms.", "Electrons between the atoms, as in an electride, count as an atom's unless the density has a maximum there.", "The remaining notes are on the crystal's structure and ground state.", "r²SCAN+U can choose the wrong magnetic order, or give one to a crystal that really has none.", "With a U, an order of the d orbitals can distort a crystal far more than it really does."], "caution": "The crystal's structure or ground state is in some doubt; see the notes after the results.", "values": {"mean_charges_e": {"Cu": 1.22, "Ru": 1.84, "F": -0.69}, "charges_of_unlike_sites_e": {"Cu1": 1.29, "Cu2": 1.34, "Cu3": 1.03, "F1": -0.67, "F2": -0.67, "F3": -0.69, "F4": -0.73, "F5": -0.72, "F6": -0.67, "F7": -0.7, "F8": -0.67}, "mean_basin_volumes_Å3": {"Cu": 10.7, "Ru": 12.1, "F": 13.1}}, "structure": {"cell": {"a": 4.524, "b": 10.306, "c": 6.386, "beta": 90.75}, "sites": [["Cu", "2a", 0.2173, 0, 0.2538], ["Cu", "2a", 0.2517, 0.7344, 0.0299], ["Cu", "2a", 0.2774, 0.4617, 0.2157], ["Ru", "2a", 0.2544, 0.7351, 0.532], ["F", "2a", 0.0043, 0.5786, 0.5174], ["F", "2a", 0.0186, 0.8283, 0.3117], ["F", "2a", 0.0358, 0.8039, 0.7804], ["F", "2a", 0.0504, 0.5726, 0.014], ["F", "2a", 0.4447, 0.8998, 0.048], ["F", "2a", 0.461, 0.664, 0.2835], ["F", "2a", 0.4916, 0.1515, 0.245], ["F", "2a", 0.4926, 0.8944, 0.5427]], "relaxed_in": "r²SCAN+U (U = 3 eV on Cu)", "starting_structure": "a calculated one from the Alexandria database"}, "ground_state": {"method": "r²SCAN+U", "program": "our DFT code", "energy_above_hull_meV_per_atom": 92, "magnetic_order": "ferromagnetic", "kind_of_order_is_decided_in_this_method": false}, "notes_on_the_results": {"notes": ["The remaining notes are on the crystal's structure and ground state.", "The crystal's relaxation began in space group C222 with 12 atoms in the primitive cell, and didn't keep that symmetry.", "The magnetic order is undecided, since an order that lay near or below parallel spins in rougher runs has no final run on this structure.", "The ground state's Fermi level lies about 0.2 eV above a gap of about 0.3 eV, with 2 electrons between them for every 24 atoms.", "The crystal comes out as a metal with its U, which suits insulators: a U favours moments, and an order of charges or orbitals that would open a gap can be missed.", "The ground state leaves out spin–orbit coupling, which is strong on Ru, and can change or remove the moments, and with them the order and any gap."]}, "run_times": {"this_property": ["Our DFT code, r²SCAN+U single point with Bader charges (48 atoms, 144 k-points, spin-polarised): 16 min on 16 vCPUs (AMD EPYC)."]}}